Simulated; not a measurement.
{"series": "The size of Zr on a site of Co in metals", "what_changes": "the host", "about": "These values are gathered from the members' own records, and the series may have further members that aren't given here. A pair of members is compared in the methods that have both. The methods disagree on it if two put it in opposite orders, each by more than any stated margin, and it's otherwise too close to tell if one is within that margin. Signs are counted likewise. A percentage is null where the mean size is within the margin. Agreement between methods doesn't show that they're right.", "quantities": [{"quantity": "the relaxation volume, in Å³", "methods_and_checks": ["Plane-wave PAW DFT, from supercells' stresses, with each method on its own lattice. On about 4×4×4 k-points the main method (PBEsol, or RPBE in Fe, Co and Ni) missed 63 measured volumes of solutes and vacancies in elemental metals by just over 25% of their mean size on average, with every clear sign right, which narrowly fails a mark that was set beforehand. It was worst in iron and for both vacancies that were checked, whose contractions came out about twice the measured ones. No compound was checked. The series' departures from straight lines depend on the k-mesh, and are unsure."], "members": [{"member": "B20 CoSi", "PBEsol": 16.7, "r²SCAN": 17.8, "RPBE": 17.9}, {"member": "fluorite-type CoSi2", "PBEsol": 16.3, "r²SCAN": 17.6, "RPBE": 17.6}], "agreement": {"margin": 0.7, "all methods": {"on_each_member's_sign": {"agree": 2, "disagree": 0}, "on_each_pair's_order": {"agree": 0, "disagree": 0, "too_close_to_tell": 1}}, "r²SCAN against PBEsol": {"on_each_member's_sign": {"agree": 2, "disagree": 0}, "on_each_pair's_order": {"agree": 0, "disagree": 0, "too_close_to_tell": 1}, "mean_difference": 1.2, "mean_absolute_difference_as_percent_of_the_mean_size": 7.3, "mean_absolute_difference_in_changes_between_members_as_percent_of_their_mean_size": null}, "RPBE against PBEsol": {"on_each_member's_sign": {"agree": 2, "disagree": 0}, "on_each_pair's_order": {"agree": 0, "disagree": 0, "too_close_to_tell": 1}, "mean_difference": 1.25, "mean_absolute_difference_as_percent_of_the_mean_size": 7.6, "mean_absolute_difference_in_changes_between_members_as_percent_of_their_mean_size": null}}}]}